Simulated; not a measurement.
{"formula": "Eu2SiTe2S2", "space_group": "P2_1/m", "property": "relaxed structure and formation energy", "method": {"name": "r²SCAN+rVV10", "program": "dft"}, "notes": ["A learned potential took the relaxation's first steps, and DFT finished it. No distortion of lower symmetry was looked for, except any that an order of spins or orbitals brings, so the crystal may be unstable against one.", "The hull is built from a list of measured and predicted phases of these elements, in the same method. Most of those were relaxed by a learned potential and then loosely by DFT, which in a few left the potential's cell as it was.", "A label such as Eu1 counts that element's sites, in the structure's order.", "Our list of phases has no other structure of this formula, so none was compared.", "r²SCAN can make the volume of a compound of divalent Eu 5% too small."], "caution": "Some of these results are doubtful; see the notes after them.", "values": {"formation_energy_eV_per_atom": -1.489, "energy_above_hull_meV_per_atom": 0, "cohesive_energy_eV_per_atom": 4.46, "band_gap_eV": 0.0, "states_at_fermi_level_per_eV_per_atom": 0.14, "unenhanced_sommerfeld_coefficient_mJ_per_K2_per_mol_of_atoms": 0.32, "density_g_per_cm3": 5.76, "volume_Å3_per_atom": 26.84, "magnetic_order": "ferromagnetic", "kind_of_order_is_decided_in_this_method": false, "net_moment_μB_per_formula_unit": 14.0, "formation_energy_with_spin_orbit_eV_per_atom": -1.482, "band_gap_with_spin_orbit_eV": 0.0, "states_at_fermi_level_with_spin_orbit_per_eV_per_atom": null, "dimensions_of_bonding": 3, "is_polar": false, "nearest_neighbours_Å": {"Si–S": 2.13, "Si–Te": 2.49, "Eu–S": 2.99}, "neighbours": {"Eu1": "4 S (2 at 2.99 and 2 at 3.05 Å), 4 Te (1 at 3.36, 1 at 3.39 and 2 at 3.60 Å) and 1 Si at 3.50 Å [1 more Te at 3.92 Å]", "Eu2": "4 S (2 at 3.01 and 2 at 3.06 Å) and 4 Te (1 at 3.36, 1 at 3.38 and 2 at 3.57 Å) [1 more Te at 4.15 Å]", "Si": "2 S at 2.13 Å (101° apart) and 2 Te at 2.49 and 2.50 Å [SiS₂Te₂ tetrahedron, angles 101 to 124°]", "Te1": "1 Si at 2.49 Å and 4 Eu (2 at 3.36 and 2 at 3.57 Å)", "Te2": "1 Si at 2.50 Å and 4 Eu (1 at 3.38, 1 at 3.39 and 2 at 3.60 Å)", "S": "1 Si at 2.13 Å and 4 Eu at 2.99 to 3.06 Å"}, "lowest_mixture_of_other_formulas": [{"formula": "Eu2SiS4", "space_group": "P2_1/m", "share_of_atoms": 0.5, "formation_energy_eV_per_atom": -1.797, "structure_is_from": "the Materials Project"}, {"formula": "EuTe", "space_group": "Fm-3m", "share_of_atoms": 0.214, "formation_energy_eV_per_atom": -1.973, "structure_is_from": "the Materials Project"}, {"formula": "Si2Te3", "space_group": "P1", "share_of_atoms": 0.179, "formation_energy_eV_per_atom": -0.097, "structure_is_from": "our own calculations"}, {"formula": "EuTe2", "space_group": "P4/nmm", "share_of_atoms": 0.107, "formation_energy_eV_per_atom": -1.341, "structure_is_by_analogy": true}], "energy_above_that_mixture_meV_per_atom": -7}, "structure": {"cell": {"a": 6.975, "b": 6.705, "c": 8.421, "beta": 107.38}, "sites": [["Eu", "2e", 0.195, 0.25, 0.047], ["Eu", "2e", 0.2196, 0.25, 0.5572], ["Si", "2e", 0.7769, 0.25, 0.6907], ["Te", "2e", 0.5973, 0.25, 0.3868], ["Te", "2e", 0.607, 0.25, 0.9133], ["S", "4f", 0.0188, 0.5046, 0.2593]], "relaxed_in": "r²SCAN+rVV10", "before_relaxation": {"source": "a guess, made by putting other elements into another crystal's structure, and relaxing or resizing it with learned potentials", "space_group": "P2_1/m", "cell": {"a": 6.974, "b": 6.78, "c": 8.522, "beta": 107.61}, "sites": [["Eu", "2e", 0.1944, 0.25, 0.0474], ["Eu", "2e", 0.2166, 0.25, 0.5557], ["Si", "2e", 0.7751, 0.25, 0.6909], ["Te", "2e", 0.5966, 0.25, 0.3896], ["Te", "2e", 0.6038, 0.25, 0.9102], ["S", "4f", 0.0201, 0.5072, 0.2584]]}}, "notes_on_the_results": {"notes": ["The values with spin–orbit coupling rest on a further run, with no atom moved and the spins started along c. All the others leave it out. The states vary steeply with energy near the Fermi level, so their average can be far from the density at that level itself.", "The states at the Fermi level are averaged over about 0.1 eV. Its bands overlap so little that this average may be what gives it most of them, so they and the Sommerfeld coefficient are only rough.", "Through its 4 Te and 4 S, Eu1 shares faces with 2 Eu, edges with 6 Eu and 3 Si, and corners with 6 Eu and 2 Si. Through its 4 Te and 4 S, Eu2 shares faces with 2 Eu, edges with 6 Eu and 4 Si, and corners with 6 Eu. Through its 2 Te and 2 S, Si shares edges with 7 Eu, and corners with 2 Eu.", "The formation energy is relative to distorted bcc Eu (antiferromagnetic in r²SCAN+rVV10), diamond Si, trigonal Te and orthorhombic S₈.", "The relaxed crystal is itself among the listed phases, one built by analogy with a form of Ba₂SiTe₂S₂.", "The magnetic order is undecided, since the lowest states are too close to rank with confidence.", "It has no gap, as the valence and conduction bands overlap, by at least 0.08 eV. r²SCAN puts europium's filled 4f states too high, which often closes a gap, and then makes its magnetic order unreliable. In that functional the crystal's electrons nearly fill whole bands, so the real one may well be a semiconductor.", "With spin–orbit coupling it has no gap, as the valence and conduction bands, of both spins together, overlap by at least 0.03 eV. Without it there is none, as they overlap by at least 0.07 eV. The two overlaps come from different k-points, so a change in them needn't all be the coupling's.", "r²SCAN+rVV10 can choose the wrong magnetic order in a metal."], "on_the_method": {"known_error": "On compounds with a large volume per atom in our tests, it missed measured formation enthalpies by 0.06 eV per atom and volumes by 1.7% on average. Its competing phases and elements may have used any of our builds. Put on one zero, their energies agreed within 0.13 meV per atom in nine of ten, but about one magnetic run in fifty ended in another state."}}, "run_times": {"relaxation_and_ground_state": ["The learned potential PET-OMat, first guess at the structure, which DFT may not use (14 atoms): 12 s on 4 vCPUs (AMD EPYC).", "r²SCAN+rVV10 single point (14 atoms, 24 k-points, spin-polarised): 37 s on 4 vCPUs (Intel Xeon).", "r²SCAN+rVV10 single point, 34 runs (spin-polarised): from 10 s (28 atoms, 50 k-points, light settings) to 3.3 min (28 atoms, 112 k-points) on 16 vCPUs, summing to 19 min.", "r²SCAN+rVV10 relaxation (14 atoms, 96 k-points, spin-polarised, 6 steps): 51 s on 16 vCPUs (Intel Xeon).", "r²SCAN+rVV10 single point with band energies, 3 runs (14 atoms, 224 k-points, spin-polarised): from 45 s (bands at 11 k-points) to 2.6 min (bands at 201 k-points) on 16 vCPUs (Intel Xeon), summing to 4.3 min.", "r²SCAN+rVV10 single point with density of states (14 atoms, 72 k-points, 576-point k-mesh for the density of states, spin-polarised): 1.9 min on 16 vCPUs (Intel Xeon).", "r²SCAN+rVV10+SOC single point with density of states (14 atoms, 72 k-points, 576-point k-mesh for the density of states): 4.2 min on 16 vCPUs (Intel Xeon).", "r²SCAN+rVV10+SOC single point with band energies (14 atoms, 72 k-points, bands at 17 k-points): 90 s on 16 vCPUs (Intel Xeon).", "Together these used 8.5 vCPU-hours."]}}